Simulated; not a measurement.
{"formula": "NiPt4Cu", "space_group": "P4/mmm", "property": "optical response and colour of a metal", "method": {"name": "r²SCAN", "program": "dft", "known_error": "In our tests on 21 metals, its reflectance near 633 nm missed the measured one by 4 percentage points in the median, but by 19 to 28 in copper, TiN and AuAl₂, and in an earlier test by 38 in VN."}, "notes": ["The spectrum is that of independent particles, without local fields or spin–orbit coupling. The free electrons' damping isn't calculated, but taken as 0.1 eV. The transitions between bands are smeared by 0.1 eV, and their lifetimes, which would smooth peaks and dips, are left out.", "A reflectance is a flat surface's at normal incidence, and the colour is that of its mirror reflection in daylight. They and ε are means over polarisations. The film is free-standing and has that mean ε, and the sunlight is AM1.5G. The sphere is far smaller than the wavelength, and a value for a range is a mean over photon energy.", "These are the figures of the magnetic order that is given, and can change much with that order. The plasma energy and colour can be far off if the moments are false.", "The lowest plasmon is taken as the first energy at which ε₁ rises through zero with an ε₂ under 2, or under 5 if that zero is sharp. The strongest peak of energy loss can lie far higher. Over 8 eV ε₁ often grazes zero, so the plasmon can be many eV wide, and another zero could have counted. Its energy hasn't been tested against measurement.", "The remaining notes are on the crystal's structure and ground state.", "r²SCAN can give a metal moments that are too large, or that the real one lacks, and can choose the wrong order."], "structure": {"cell": {"a": 2.741, "c": 11.15}, "sites": [["Ni", "1a", 0, 0, 0], ["Pt", "2g", 0, 0, 0.3392], ["Pt", "2h", 0.5, 0.5, 0.1551], ["Cu", "1d", 0.5, 0.5, 0.5]], "relaxed_in": "r²SCAN", "starting_structure": "a calculated one from the Alexandria database"}, "values": {"unscreened_plasma_energy_of_free_electrons_eV": 6.78, "least_unscreened_plasma_energy_over_polarisations_eV": 5.91, "polarisation_of_plasmon_and_onset": "across c", "lowest_plasmon_eV": 23.1, "interband_onset_eV": null, "reflectance_percent": {"450 nm": 64, "550 nm": 69, "633 nm": 72, "650 nm": 73}, "permittivity_at_633_nm": {"ε1": -17, "ε2": 21}, "interband_ε2": {"0.5 eV": 123, "0.75 eV": 74, "1 eV": 50, "1.25 eV": 36, "1.5 eV": 29, "2 eV": 20, "3 eV": 11, "5 eV": 5.1}, "plasmonic_quality_−ε1/ε2_at_633_nm": 0.81, "colour_CIELAB": {"L*": 87, "a*": 0, "b*": 4, "C*": 4}, "sunlight_absorbed_by_an_opaque_piece_percent": 25, "daylight_through_a_10_nm_film_percent": 21, "width_of_hyperbolic_range_eV": 0.0, "absorption_of_a_small_sphere_in_water_um2_per_um3": {"400 to 700 nm": 14, "700 to 1350 nm": 2.7}, "mean_interband_ε2_from_800_to_2500_nm": 56}, "ground_state": {"method": "r²SCAN", "program": "dft", "energy_above_hull_meV_per_atom": 16, "magnetic_order": "ferromagnetic"}, "notes_on_the_results": {"notes": ["The free electrons' plasma energy is 6.78 eV (7.2 across c and 5.9 along c). The plasmon is given for light polarised across c, where the crystal conducts best. That polarisation's ε₁ first rises through zero at 6.07 eV, but with an ε₂ of 4.3 that is too damped to count as a plasmon. With such a loss a zero counts only if its width is under a fifth of its energy, and this one's width is 4.91 eV. The lowest zero that is sharp, or has little loss, is the plasmon at 23.10 eV.", "For light polarised across c, the ε₂ of the transitions between bands is already over 1 at 0.3 eV, the lowest energy that is looked at, so no onset is given. A clear window, in which it stays under 1 just above the plasmon, is looked for only where the plasmon lies under 5 eV.", "At 633 nm, depending on the polarisation, it reflects 74% across c and 70% along c, a contrast of 4 points.", "The absorption of a small sphere of it in water has no strong, clear peak between 0.5 and 5 eV, but rises to 98 μm² per μm³ by 5 eV. The sphere's plasmon needs ε₁ near −3.5 and a small ε₂.", "From 7.72 eV to 8 eV, the highest that is looked at, ε₁ is negative for one polarisation and positive for another, and that is the widest of several such stretches. But to count as hyperbolic it has to be larger in size than ε₂ in both, and no such range is 0.05 eV wide. Within that stretch it comes nearest at 7.99 eV, where ε is −0.26 + 4.2i across c and 0.47 + 4.0i along c."]}, "run_times": {"this_property": ["r²SCAN single point with independent-particle optics (6 atoms, 1,296 k-points, 324-point k-mesh for the optics, 111 bands, k·p interpolation between the k-points, spin-polarised): 2.9 min on 4 vCPUs (AMD EPYC)."]}}